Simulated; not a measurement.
{"formula": "WMoSeS3", "space_group": "P3m1", "property": "piezoelectric response", "method": {"name": "r²SCAN+rVV10, from the Berry phases and stresses of strained cells, the Born charges and the vibrations at Γ, at 0 K, with the response to a field in r²SCAN", "program": "dft", "known_error": "In our tests of r²SCAN on three crystals like wurtzite, d₃₃ was 2 to 20% from the measured one, and a soft crystal's coefficients, or those whose electrons' and atoms' parts largely cancel, can be much further off."}, "notes": ["The coefficients are the independent ones of one domain, in Voigt's notation, with x along a and y in the plane of a and b. e is for a held strain, and d for a free crystal. Both change sign in the inverted crystal.", "The values leave out spin–orbit coupling."], "caution": "Some of these results are doubtful; see the notes after them.", "structure": {"cell": {"a": 3.201, "c": 25.276}, "sites": [["W", "1a", 0, 0, 0], ["W", "1b", "1/3", "2/3", 0.2461], ["Mo", "1a", 0, 0, 0.4917], ["Mo", "1b", "1/3", "2/3", 0.7455], ["Se", "1a", 0, 0, 0.6784], ["Se", "1a", 0, 0, 0.8125], ["S", "1a", 0, 0, 0.1847], ["S", "1a", 0, 0, 0.3075], ["S", "1b", "1/3", "2/3", 0.0614], ["S", "1b", "1/3", "2/3", 0.4305], ["S", "1b", "1/3", "2/3", 0.5529], ["S", "1b", "1/3", "2/3", 0.9386]], "relaxed_in": "r²SCAN+rVV10", "starting_structure": "a calculated one from the Alexandria database"}, "values": {"largest_longitudinal_e_C_per_m2": 0.0, "largest_longitudinal_d_pC_per_N": 0.1, "largest_shear_d_pC_per_N": 0.1, "size_of_hydrostatic_d_pC_per_N": 0.1, "largest_longitudinal_g_mV_m_per_N": 1.5, "largest_thickness_coupling_k2_percent": 0.0, "largest_shear_thickness_coupling_k2_percent": 0.0, "largest_clamped_film_e31f_C_per_m2": 0.0, "largest_harvesting_figure_GPa": 0.0, "e_C_per_m2": {"e15": 0.0, "e22": 0.0, "e31": 0.0, "e33": 0.0}, "d_pC_per_N": {"d15": -0.1, "d22": 0.0, "d31": 0.0, "d33": -0.1}, "elastic_constants_GPa": {"C11": 232, "C12": 55.8, "C13": 10.6, "C33": 48.5, "C44": 15.6, "C14": 0.0}}, "ground_state": {"method": "r²SCAN+rVV10", "program": "dft", "energy_above_hull_meV_per_atom": 10, "magnetic_order": "none"}, "notes_on_the_results": {"notes": ["The longitudinal e is largest in size along c, at 0.00 C/m². Of that, 0.00 comes from the electrons with the atoms held, and 0.00 from the atoms' shifts.", "A plate's most nearly longitudinal thickness vibration has a coupling k² of under 0.1%, however the plate is cut. A shear thickness vibration's k² is under 0.1% in any cut.", "In a film that its substrate holds in the plane, the transverse coefficient e₃₁,f, which is the charge on its faces for a stretch in the plane, is up to 0.00 C/m² in size, with the film's normal along (x, y, z) = (0.00, −1.00, 0.08). The harvesting figure e₃₁,f²/ε is under 0.1 GPa.", "In size, the largest longitudinal d is 0.1 pC/N, along c. The largest voltage coefficient g of a plate with electrodes on its faces, which is d over the free crystal's permittivity, both along its normal, is 1.5 mV m/N, along c. The largest shear coefficient of any cut is 0.1 pC/N in size, with the field along (x, y, z) = (0.00, 0.81, 0.59), and the shear in a plane that contains the field. The hydrostatic coefficient, which is the polarisation that an equal pressure on all sides gives, is 0.1 pC/N in size. For a field along the polar axis, in whichever sense gives the larger result, the least of the three principal strain coefficients is 0.0 pC/N. That is no further from zero than its error of 0.8 pC/N, so its sign isn't settled.", "No total e here reaches 0.1 C/m², and two programs' values can differ by 0.02 C/m², so e and the figures that follow from it are rough.", "The lowest vibration at Γ, at 17 cm⁻¹, is too near zero to tell whether the crystal would distort.", "The remaining notes are on the crystal's structure and ground state.", "At its size, the gap in r²SCAN+rVV10 is typically 20 to 40% too narrow, by our tests, and can be under half the real one."]}, "run_times": {"this_property": ["r²SCAN+rVV10 finite-difference Γ-point phonons with their ground state (12 atoms, 144 k-points): 2.0 min on 16 vCPUs (AMD EPYC).", "r²SCAN DFPT permittivity and Born charges with their ground state (12 atoms, 144 k-points, further k-points of its own for the field's response): 33 s on 16 vCPUs (AMD EPYC).", "r²SCAN+rVV10 single point with Berry-phase polarisation, 5 runs (12 atoms, 392 k-points): 11 to 26 s each on 16 vCPUs (AMD EPYC), summing to 99 s.", "Together these used 67 vCPU-minutes."]}}